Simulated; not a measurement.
{"material": "amorphous Zr₀.₆Lu₀.₄O₁.₅₄N₀.₁₇ on 4H-SiC", "family": "amorphous insulators on GaN and silicon carbide", "design": {"channel": "4H-SiC", "host": "Zr", "guest": "Lu", "share": 0.4, "nitrogen": 0.1}, "what": "band alignment of amorphous Zr₀.₆Lu₀.₄O₁.₅₄N₀.₁₇ on 4H-SiC(0001)", "method": "The line-up is the mean of 10 stacks in r²SCAN, and the insulator's edges are the median of 6 vibrating cells in dielectric-dependent PBE0. All were quenched with the learned potential PET-MAD. The channel's edges are HSE06's, with spin–orbit coupling. The code is our DFT code, but for the channel's lattice and spin–orbit shift and the permittivity, which are VASP's. The interfaces are abrupt, with no interlayer. A stack has a gap if r²SCAN gives it over 0.3 eV at its one k-point. The others are averaged in, and the barriers are unsound if they are the majority. The optical permittivity is from r²SCAN in VASP.", "check_against_measurements": {"summary": "Barriers for holes were compared with 18 photoemission values from three groups, mostly of simple oxides on GaN. A change of insulator within one group's values was 0.63 eV off, against 1.03 eV for predicting no change, but among the metal oxides alone it was hardly better than predicting no change. Barriers for electrons failed the same check (1.6 eV off, no better than no change), and oxynitrides, the interface's own dipole and the other properties are unchecked.", "properties": {"barrier for holes": {"bar": "missed, with an error in a change of 0.63 eV, where 0.5 was allowed and predicting no change gives 1.03", "least_change_taken_as_resolved": "0.65 eV"}}, "failed": {"barrier for electrons": "an error in a change of 1.63 eV, against a bar of 0.50 and 1.60 for predicting no change"}}, "known_limit": "Against 12 measured cases on GaN and SiC, ten of this method's conduction edges were within about 0.8 eV, as often high as low. MgO's was about 3 eV too low, and that of an oxide of Al and Ti 1.5 eV too high. So a change in the barrier for electrons between insulators was no better than predicting none.", "caveats": ["By our own rule, a cell is partly crystallised if its cations' strongest Bragg peak is over half a perfect crystal's. Glassy ones have 0.15 to 0.4 of it, and some lie between.", "The hybrid's gaps of these glasses can miss those of real films by about 2 eV either way. Silica's is 9.9 eV against a measured 8.9 (Afanas'ev and Stesmans, 2000), and MgO's barriers on GaN are 2.3 eV for holes and 0.1 for electrons, against a measured 1.2 and 2.8 (Supardan and colleagues, 2019)."], "percent_of_stacks_with_a_gap": 100.0, "channel_gap_ev": 3.137, "values": {"electron_barrier_ev": 0.219, "hole_barrier_ev": 1.602, "insulator_gap_ev": 4.957, "density_g_cm3": 6.797, "optical_permittivity": 4.383}, "standard_errors_of_sampling": {"electron_barrier_ev": 0.091, "hole_barrier_ev": 0.092, "insulator_gap_ev": 0.096, "density_g_cm3": 0.083, "optical_permittivity": 0.047}, "partly_crystallised_but_counted_with_the_rest": {"stacks": "1 of 10", "cells_of_the_glass": "1 of 6"}, "definitions": "The barrier for holes is the channel's valence edge less the insulator's, and that for electrons is the insulator's conduction edge less the channel's. By our own rule, the glass's valence edge passes over one filled level for every 20 anions, which in oxides usually puts it 0.2 to 0.7 eV under the highest, and with nitrogen can put it further. Its conduction edge passes over up to as many empty levels that are spread over fewer than ten atoms.", "run_times": ["r²SCAN and HSE06 on the channel's crystal in our DFT code (8 atoms): 8 s on 16 vCPUs (Intel Xeon).", "melt, quench and vibrations of the glass with PET-MAD, 6 runs (95 atoms): 1,114 to 2,303 s each on 4 vCPUs (AMD EPYC, Intel Xeon).", "r²SCAN relaxation of the glass in our DFT code, 6 runs (95 atoms): 210 to 683 s each on 16 vCPUs (Intel Xeon).", "levels of the glass in our DFT code, once with HSE06 and twice with dielectric-dependent PBE0, 6 runs (95 atoms): 514 to 1,696 s each on 16 vCPUs (Intel Xeon).", "melt and quench of the insulator on the channel with PET-MAD, 10 runs (274 atoms): 1,261 to 1,899 s each on 16 vCPUs (AMD EPYC).", "r²SCAN relaxation of the stack in our DFT code, 10 runs (370 atoms): 257 to 651 s each on 16 vCPUs (Intel Xeon)."]}